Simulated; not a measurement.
{"property": "binding of a point defect to a dislocation", "host": "Si", "host_structure": "diamond-cubic", "dislocation": "90° Shockley partial", "burgers_vector": "1/6⟨112⟩, 2.22 Å long", "line": "⟨110⟩", "glide_plane": "{111}", "form": "glide set, with the double-period reconstruction", "defect": "Te in place of Si", "series": ["Substitutes for Si, and its vacancy, at the 90° Shockley partial (double period) in Si, by defect", "Te in place of Si at the dislocations of Si, by dislocation", "Substitutional Te at the 90° Shockley partial (double period) in diamond-cubic elements, by host"], "definition": "The defect's energy in the perfect crystal less that at its best place found at the core, each over the same cell without it, so that a positive value means attraction. The defect is defined by the atoms added and removed, and may take any shape. The main value has the Fermi level at the middle of each method's own gap, and on each side the charge that HSE06 makes stable there, among those found. The cores' own bands keep their filling.", "cell": "A periodic cell of 576 atoms, 15.4 Å long along the line, has two straight dislocations of opposite sign, joined by a ribbon of intrinsic stacking fault. Each lies 19 Å from the nearest other, and the cell was strained to cancel its mean stress, except along the line. One dislocation takes the defect.", "method": "Plane-wave PAW DFT in our DFT code, at 0 K, with no vibrations or spin–orbit coupling. Every run has a cutoff of 330 eV (the middle of its fade, and below the program's default for many elements) and Gaussian smearing of 0.01 eV. r²SCAN relaxed the structures, at its own lattice. The values in HSE06 and a dielectric-dependent r²SCAN hybrid (8.5% exact exchange, which is 1/ε∞ in r²SCAN) are single points on those. Each supercell's energy follows our DFT code's search for lower electronic states, magnetic ones included. The reference is a perfect supercell of 576 atoms with the same length along the line. Forces are under 0.02 eV/Å, at the k-point (¼, ¼, ¼). Charged cells have Kumagai and Oba's correction, with r²SCAN's static permittivity (a mean of 11.7), and the two cells are aligned by the potential at the atoms farthest from the cores. A charge counts only where our own test finds its carriers bound to the defect, and not spread through the cell or along a core. A carrier that only a hybrid's own relaxation would trap is missed.", "search": "At the core the learned potential PET-MAD made 79 relaxations, from unlike sites and from random leaps. At each charge of the main search another learned potential relaxed 59 starts. DFT relaxed 15 structures: the lowest of those and some sites picked for their strain or bonding, and at other charges its own lowest and some with a bond opened. The perfect crystal was searched likewise, with 6 in DFT.", "known_errors": "This kind of calculation missed its small check against measurements. In Si, r²SCAN binds neutral O 44% and neutral B 90% more strongly than measured, and neutral Au 53% more weakly, though measurements average over sites. A weaker check of sites, mostly against images of nitride alloys, passed with 9 of 10: in eight cases in GaN, AlN and diamond (four from one experiment) r²SCAN puts the solute on the observed side of the core, as its size alone would, and in GaN it picks the dislocation that gathers more Al, but not the one that gathers more Mg. Binding energies in other hosts, and the charge levels, are unchecked. In 15 repeats, a cell with 1.8 times the atoms changed r²SCAN's binding by 0.025 eV (3%) on average, and by up to 0.08 eV (20%) for a charged dopant in GaAs. In 5, a longer line changed it by 0.016 eV (1%) on average. In 29 random cases, two searches from different seeds, one twice as wide and neither with exchanges of atoms, gave main values within 0.05 eV in 25. For a vacancy and an interstitial in SiC they differed by 0.6 and 0.7 eV (19 and 66%). In 6 cases the energy at some charge differed by over 0.1 eV, so the other charges and the levels are less sure. On 67 bindings in 14 semiconductors, r²SCAN in VASP differed by 0.024 eV (2%) on average, and at most by 0.18 eV (43%), for Cu in InP. That leaves out five in which VASP ended in another spin state, and those in which it gave no value. In 58 tests of r²SCAN, PBEsol and RPBE on small cells, these settings gave forces within 0.5% of those at 600 eV with the default cores.", "charge": {"at_the_core": 1, "in_the_perfect_crystal": 2}, "binding_energy_eV": {"r²SCAN": 0.72, "HSE06": 0.58, "dielectric-dependent r²SCAN hybrid": 0.71}, "agreement": "All find attraction. They span 0.14 eV, or 21% of their mean size.", "by_charge": {"+2": {"r²SCAN at the core": "4 Si at 2.58–2.77 Å, 0.0 μB", "r²SCAN in the perfect crystal": "4 Si at 2.63 Å, 0.0 μB", "binding_eV": {"r²SCAN": 0.4, "HSE06": 0.34}}, "+1": {"r²SCAN at the core": "4 Si at 2.59–2.90 Å, 1.0 μB", "r²SCAN in the perfect crystal": "4 Si at 2.65–2.66 Å, 1.0 μB", "binding_eV": {"r²SCAN": 0.76, "HSE06": 0.77}}, "0": {"r²SCAN at the core": "4 Si at 2.57–2.91 Å, 0.0 μB", "r²SCAN in the perfect crystal": "4 Si at 2.67 Å, 0.0 μB", "binding_eV": {"r²SCAN": 1.01, "HSE06": 1.14}}, "−2": {"r²SCAN at the core": "leaves electrons in a band", "r²SCAN in the perfect crystal": "leaves electrons in a band"}}, "charge_levels": {"about": "Transitions between the charges that count, in eV above the perfect crystal's valence edge, so with no shallow, hydrogen-like ones. HSE06 has only the charges that r²SCAN makes stable in or near its gap, at the core or in the crystal. The core's are given only within the window in which the clean core stays neutral, as judged by the clean array's bands and by opening a bond to trap two carriers.", "r²SCAN": {"crystal's_gap": 0.77, "in_the_perfect_crystal": {"+2/+1": 0.42, "+1/0": 0.67}, "window": [0.07, 0.59], "at_the_core": {"+1/0": 0.42}, "binding_eV_with_the_Fermi_level_at_the_window's_ends": [0.41, 0.93]}, "HSE06": {"crystal's_gap": 1.15, "in_the_perfect_crystal": {"+2/+1": 0.76, "+1/0": 1.03}, "window": [0.09, 0.97], "at_the_core": {"+2/+1": 0.34, "+1/0": 0.66}, "binding_eV_with_the_Fermi_level_at_the_window's_ends": [0.34, 1.08]}}, "by_place": {"about": "r²SCAN's binding at each unlike place that it relaxed, with the charge 0 there and in the perfect crystal. It leaves out 1 where the defect didn't hold that charge or the other dislocation changed, which may be lower.", "columns": ["x from the core's middle (Å)", "y", "the clean site's volume (% over the crystal's)", "nearest atoms", "binding (eV)"], "rows": [[0.6, -0.4, 0.8, "4 Si at 2.57–2.91 Å", 1.01], [-2.6, -0.3, 3.5, "4 Si at 2.59–2.82 Å", 0.86], [2.6, -0.3, 2.6, "4 Si at 2.58–2.78 Å", 0.85], [2.7, -0.3, 2.6, "3 Si at 2.58–2.60 Å", 0.85], [2.2, 3.6, 6.6, "4 Si at 2.63–2.94 Å", 0.52], [-0.1, 2.8, 6.6, "4 Si at 2.63–2.76 Å", 0.51], [0.5, -0.5, 0.0, "4 Si at 2.54–2.92 Å", 0.36], [-2.2, -3.6, -5.9, "4 Si at 2.57–2.65 Å", 0.02]]}, "structures_in_r²SCAN": {"about": "Of the main states. Atoms are given in Å from the guest, with z along the line, and at the core y normal to {111}. The crystal's nearest neighbours are 2.36 Å apart. A Löwdin charge depends on its basis, and suits only a comparison of the two places.", "clean_core": {"period_ang": 7.7, "in_7.70_ang_of_line": {"rings_of_3_4_5_or_7_atoms": {"5": 4, "7": 8}, "atoms_without_their_four_usual_neighbours": {}}, "shortest_and_longest_bonds_ang": {"Si–Si": [2.31, 2.46]}, "least_and_greatest_bond_angle_deg": [94, 134]}, "at_the_core": {"ang_from_the_core's_middle": 2.7, "side": "level with its middle", "clean_site's_Voronoi_volume_percent_over_the_crystal's": 3.5, "clean_site's_neighbours": {"Si": 4}, "electron's_potential_energy_at_the_clean_site_over_the_far_atoms'_eV": -0.01, "nearest_atoms": "4 Si at 2.59–2.90 Å", "ang_off_its_site": 0.3, "host_atoms_that_moved_over_0.3_bonds": 0, "Lowdin_charge_e": 0.33, "moment_added_to_the_cell_muB": 1.0, "guest's_Hirshfeld_moment_muB": 0.09, "charge_correction_eV": 0.06, "atoms": ["Te 0.00 0.00 0.00", "Si -0.52 -2.54 0.07", "Si -1.35 0.91 -2.02", "Si -1.39 0.90 2.09", "Si 2.47 -0.21 -1.49", "Si 3.42 0.83 0.38", "Si 0.54 -3.23 -1.89", "Si 0.56 -3.14 2.05", "Si -0.86 3.22 -1.85", "Si -0.18 0.04 -3.84", "Si -0.88 3.21 1.98", "Si -0.27 0.04 3.92", "Si -3.55 0.06 -1.87", "Si 2.72 -2.48 -1.78", "Si -3.59 0.06 1.99", "Si 2.03 0.83 -3.54", "Si -2.77 -3.12 0.07", "Si 3.28 -0.15 2.58", "Si 2.78 3.13 0.14", "Si 2.77 -2.40 2.10"]}, "in_the_perfect_crystal": {"nearest_atoms": "4 Si at 2.63 Å", "ang_off_its_site": 0.0, "host_atoms_that_moved_over_0.3_bonds": 0, "Lowdin_charge_e": 0.43, "moment_added_to_the_cell_muB": 0.0, "charge_correction_eV": 0.26, "atoms": ["Te 0.00 0.00 0.00", "Si 1.24 -0.88 2.14", "Si 1.24 -0.88 -2.14", "Si 0.00 2.63 0.00", "Si -2.48 -0.88 0.00", "Si -0.03 0.02 -3.91", "Si -0.03 0.02 3.91", "Si 3.40 0.02 -1.93", "Si 3.40 0.02 1.93", "Si 2.28 3.18 0.00", "Si -3.38 0.02 1.97", "Si -3.38 0.02 -1.97", "Si -1.14 3.18 -1.97", "Si -1.14 3.18 1.97", "Si 1.12 -3.21 1.93", "Si 1.12 -3.21 -1.93", "Si -2.24 -3.21 0.00"]}}, "run_times": ["r²SCAN relaxation of the host alone in the dipole's cell, with a search for lower electronic states, in our DFT code (576 atoms): 339 s on 32 vCPUs (AMD EPYC).", "a search of a defect's sites and shapes, with the learned potential PET-MAD, 2 runs (576 atoms): 270 to 379 s each on 16 vCPUs (AMD EPYC).", "r²SCAN relaxation of the defect in the dipole's cell, with a search for lower electronic states, in our DFT code, 15 runs (576 atoms): 533 to 2,464 s each on 32 vCPUs (AMD EPYC, Intel Xeon).", "relaxations with a learned potential, and not DFT, 8 runs (576 atoms): 3 to 11 s each on one shared H100.", "r²SCAN relaxation of the host after the guest has left, in the dipole's cell, with a search for lower electronic states, in our DFT code (576 atoms): 362 s on 32 vCPUs (AMD EPYC).", "HSE06 single point of the defect in the dipole's cell, with a search for lower electronic states, in our DFT code, 3 runs (576 atoms): 45 to 48 s each on one H200.", "HSE06 single point of the host alone in the dipole's cell, with a search for lower electronic states, in our DFT code (576 atoms): 44 s on one H200.", "r²SCAN relaxation of carriers that the clean core traps, in the dipole's cell, with a search for lower electronic states, in our DFT code, 2 runs (576 atoms): 328 to 339 s each on 32 vCPUs (AMD EPYC).", "dielectric-dependent r²SCAN hybrid single point of the defect in the dipole's cell, with a search for lower electronic states, in our DFT code (576 atoms): 69 s on one H200.", "dielectric-dependent r²SCAN hybrid single point of the host alone in the dipole's cell, with a search for lower electronic states, in our DFT code (576 atoms): 54 s on one H200.", "r²SCAN relaxation of the host alone in the perfect supercell, with a search for lower electronic states, in our DFT code (576 atoms): 321 s on 32 vCPUs (AMD EPYC).", "r²SCAN relaxation of the defect in the perfect supercell, with a search for lower electronic states, in our DFT code, 6 runs (576 atoms): 379 to 2,189 s each on 32 vCPUs (AMD EPYC).", "HSE06 single point of the defect in the perfect supercell, with a search for lower electronic states, in our DFT code, 3 runs (576 atoms): 44 to 50 s each on one H200.", "HSE06 single point of the host alone in the perfect supercell, with a search for lower electronic states, in our DFT code (576 atoms): 47 s on one H100.", "dielectric-dependent r²SCAN hybrid single point of the defect in the perfect supercell, with a search for lower electronic states, in our DFT code (576 atoms): 62 s on one H200.", "dielectric-dependent r²SCAN hybrid single point of the host alone in the perfect supercell, with a search for lower electronic states, in our DFT code (576 atoms): 56 s on one H200."]}